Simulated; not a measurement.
{"formula": "Na6CaI8", "space_group": "Fm-3m", "property": "lattice thermal conductivity", "of": {"temperature_K": 300}, "method": {"name": "the phonons' Boltzmann equation with three-phonon, four-phonon and isotope scattering, and wave-like tunnelling between branches, on forces from r²SCAN+rVV10", "program": "The DFT code, phono3py 4.13 and FourPhonon 1.3, with our own scripts for the force constants", "known_error": "In our test of r²SCAN near 300 K on 7 crystals with such strongly damped phonons, it was typically a factor of 1.4 from the measured value, and mostly too low."}, "notes": ["The crystal is taken as perfectly ordered, and any mixing of its elements on one kind of site, as in a solid solution, would usually lower the conductivity, and greatly if their masses differ widely.", "The conductivity is a mean over directions, for the perfect lattice as it is at 0 K, whether or not that survives to this temperature.", "The force constants were fitted to the forces in 42 randomly displaced supercells, with Born charges found by perturbation theory with r²SCAN.", "The strongest bonds set the cubic forces' share, which says little of a loosely held atom.", "The carriers' medians are weighted by the heat that each mode carries, and that of the free path needn't be the product of the other two. These medians follow whichever modes still carry the heat, so more scattering can raise them.", "Branches are counted from the lowest at each wavevector.", "The phonons' mesh has 729 wavevectors, and a listed mode's share of the heat is that of all its equivalent wavevectors together. The modes nearest Γ also stand for the longer waves that the mesh misses, so their shares, and those of the lowest frequencies, depend on the mesh. The four-phonon rates are sampled at random, so the lifetime and share of a mode that is scattered mostly that way can be far off.", "Tunnelling between branches is in the conductivity, and is left out of the shares of the heat and of the medians.", "An element's sites are numbered in the order in which the structure lists them.", "Wavevectors q are in the reciprocal axes of the conventional cell.", "The values leave out spin–orbit coupling.", "The remaining notes are on the crystal's structure and ground state.", "The gap of a halide in r²SCAN+rVV10 is typically 25 to 35% too narrow, by our tests.", "With spin–orbit coupling a gap in r²SCAN+rVV10 is usually too narrow, so it needn't be nearer the real one than the gap without."], "caution": "Some of these results are doubtful; see the notes after them.", "values": {"conductivity_W_per_m_K": 0.9, "isotopically_pure_conductivity_W_per_m_K": 0.9, "conductivity_in_100_nm_grains_W_per_m_K": 0.73, "frequency_below_which_heat_is_carried_in_100_nm_grains_cm-1": {"50%": 32, "90%": 65}, "percent_of_heat_by_the_lowest_three_branches_in_100_nm_grains": 63, "lattice_thermal_diffusivity_mm2_per_s": 0.77, "isochoric_heat_capacity_MJ_per_m3_K": 1.17, "heat_carriers": {"median_free_path_nm": 17, "median_speed_km_per_s": 1.3, "median_lifetime_ps": 12, "percent_of_heat_capacity_that_carries_half_the_heat": 1.6}, "frequency_below_which_heat_is_carried_cm-1": {"50%": 28, "90%": 61}, "percent_of_heat_by_frequency_cm-1": {"0 to 10": 7, "10 to 20": 21, "20 to 30": 28, "30 to 40": 18, "40 to 50": 9, "50 to 60": 6, "60 to 70": 5, "70 to 80": 4, "over 80": 2}, "percent_of_heat_by_branch": {"1": 28, "2": 18, "3": 25, "4": 4, "5": 3, "6": 2, "7 to 45": 21}, "modes_that_carry_the_most_heat": [{"branch": 3, "at": "q = (1/9, 1/9, 1/9)", "equivalent_wavevectors": 8, "frequency_cm-1": 13, "speed_km_per_s": 2.6, "lifetime_ps": 56, "percent_of_heat": 7.8}, {"branch": 1, "at": "q = (4/9, 2/9, 0)", "equivalent_wavevectors": 24, "frequency_cm-1": 18, "speed_km_per_s": 1.3, "lifetime_ps": 42, "percent_of_heat": 2.9}, {"branch": 1, "at": "q = (2/9, 2/9, 0)", "equivalent_wavevectors": 12, "frequency_cm-1": 12, "speed_km_per_s": 1.4, "lifetime_ps": 58, "percent_of_heat": 2.8}, {"branch": 1, "at": "q = (2/9, 0, 0)", "equivalent_wavevectors": 6, "frequency_cm-1": 8, "speed_km_per_s": 1.4, "lifetime_ps": 98, "percent_of_heat": 2.7}, {"branch": 2, "at": "q = (2/9, 0, 0)", "equivalent_wavevectors": 6, "frequency_cm-1": 8, "speed_km_per_s": 1.4, "lifetime_ps": 98, "percent_of_heat": 2.7}, {"branch": 3, "at": "q = (2/9, 2/9, 0)", "equivalent_wavevectors": 12, "frequency_cm-1": 22, "speed_km_per_s": 2.5, "lifetime_ps": 16, "percent_of_heat": 2.4}, {"branch": 1, "at": "q = (5/9, 1/3, 1/9)", "equivalent_wavevectors": 48, "frequency_cm-1": 24, "speed_km_per_s": 1.3, "lifetime_ps": 18, "percent_of_heat": 2.3}, {"branch": 3, "at": "q = (1/3, 1/9, 1/9)", "equivalent_wavevectors": 24, "frequency_cm-1": 26, "speed_km_per_s": 2.4, "lifetime_ps": 9.1, "percent_of_heat": 2.3}], "heat_capacity_weighted_anharmonic_linewidth_percent_of_frequency": 6.4, "that_linewidth_without_four_phonon_scattering_percent": 3.1, "cubic_forces_at_classical_thermal_displacements_percent_of_harmonic": 30, "four_phonon_percent_of_heat_carrying_phonons_scattering": 18, "tunnelling_percent_of_conductivity": 14}, "structure": {"cell": {"a": 12.767}, "sites": [["Na", "24d", 0, 0.25, 0.25], ["Ca", "4a", 0, 0, 0], ["I", "8c", 0.25, 0.25, 0.25], ["I", "24e", 0.2459, 0, 0]], "relaxed_in": "r²SCAN+rVV10", "starting_structure": "a calculated one from the Alexandria database"}, "ground_state": {"method": "r²SCAN+rVV10", "program": "dft", "energy_above_hull_meV_per_atom": 1, "magnetic_order": "none"}, "notes_on_the_results": {"notes": ["The conductivity would be 23% higher without four-phonon scattering, and 1% lower in the relaxation-time approximation.", "Our own correction for the longest sound waves, which phono3py's mesh samples poorly, gives 7% of the conductivity.", "The grains' walls are taken to scatter every phonon. The conductivity in grains includes 0.13 W/(m K) of tunnelling, which was calculated again with the walls' scattering added to the modes' widths.", "Tunnelling isn't calculated again for the mean values without four-phonon scattering and with one isotope of each element, but is held at 0.13 W/(m K).", "By the fitted force constants, the lowest optical mode at Γ is 41 cm⁻¹, with 82% of its kinetic energy on I (82% on I2) and 18% on Na; and the lowest mode of the waves that double the cell, at X, is 29 cm⁻¹, moving the atoms mostly across the wavevector, with 83% of its kinetic energy on I (54% on I2 and 29% on I1) and 17% on Na. Under 40 cm⁻¹ the fit can be off by tens of cm⁻¹, and can hide a weak instability. A mode can be low because its atoms are heavy, so these shares needn't show which atom is held most loosely.", "At 300 K its phonons are strongly damped. Heat then also shifts their frequencies, which is left out, and can change the value by a third or more.", "A separate calculation of its harmonic spectrum, by frozen waves, found no imaginary mode at its own wavevectors."]}, "run_times": {"this_property": ["Drawing of randomly displaced supercells: 1 s on 4 vCPUs (Intel Xeon).", "r²SCAN+rVV10 single point, 42 runs: from 6 s (75 atoms, 1 k-point) to 36 s (75 atoms, 4 k-points) on 16 vCPUs, summing to 9.0 min.", "r²SCAN+rVV10 single point, 4 runs (45 atoms, 2 k-points): 10 to 21 s each on 4 vCPUs, summing to 53 s.", "r²SCAN DFPT permittivity and Born charges with their ground state (15 atoms, 16 k-points, further k-points of its own for the field's response): 33 s on 4 vCPUs (Intel Xeon).", "phono3py and FourPhonon, phonon Boltzmann transport with three-phonon scattering and randomly sampled four-phonon processes, after a fit of force constants to given forces (15 atoms, 729 three-phonon q-points): 1.8 min on 16 vCPUs (AMD EPYC).", "Together these used 3.0 vCPU-hours."]}}